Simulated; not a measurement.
{"formula": "Ge4Se9", "space_group": "Pca2_1", "property": "one free layer's structure and bands, and the energy to peel it off the crystal", "method": {"name": "r²SCAN+rVV10, with HSE06 for the gap that is marked so", "program": "dft", "known_error": "In our tests its exfoliation energies lay within the wide scatter of measurements for three crystals and 35% under the one measurement for a fourth, the gaps of 11 monolayers were on average a fifth narrower than tunnelling spectra give on a substrate (which itself narrows them), and the ionisation energies of three dichalcogenides were within 0.15 eV of the usual values on a substrate, so that with the narrow gaps their affinities came out 0.4 to 0.6 eV too large, while wide-gap BN's ionisation energy was 1.5 eV too small. Those tests were all without HSE06."}, "notes": ["The layer is polar, so its ionisation energies and affinities are for its lower face and then its upper one, by the heights in its structure.", "The layer's values leave out spin–orbit coupling.", "The shortest contact between the crystal's layers is Se–Se.", "The layer was relaxed with about 14 Å of vacuum between its images, keeping its symmetry, and wasn't tested for distortions or unstable vibrations. Its cell is converged to about 0.3% by its stress, with any steps made between relaxations in fixed cells.", "The space group and the ground state are the bulk crystal's, as are the sizes of the errors in the later notes, though their warnings about the method hold for the layer too.", "The remaining notes are on the crystal's structure and ground state.", "The gap in r²SCAN+rVV10 is typically 20 to 30% too narrow, by our tests."], "caution": "Some of these results are doubtful; see the notes after them.", "values": {"exfoliation_energy_meV_per_Å2": 12.3, "exfoliation_energy_meV_per_atom": 59, "layer_band_gap_eV": 2.11, "layer_gap_is_direct": true, "layer_valence_top_at": "Γ", "layer_conduction_bottom_at": "Γ", "layer_band_gap_hse06_eV": 2.74, "layer_ionisation_energy_eV": [5.96, 5.9], "layer_electron_affinity_eV": [3.85, 3.79], "layer_step_in_vacuum_level_eV": 0.06, "layer_magnetic_order": "none", "layer_thickness_between_outermost_nuclei_Å": 3.98, "layer_strain_when_freed_percent": {"least": -0.1, "greatest": 0.3}, "layer_spacing_in_the_crystal_Å": 6.05, "shortest_contact_between_layers_Å": 3.38}, "structure": {"free_layer": {"layer_group_in_its_standard_setting": "pba2", "cell": {"a": 7.024, "b": 17.893, "gamma": 90.0}, "columns": ["element", "x", "y", "height_Å"], "atoms": [["Ge", 0.0668, 0.4065, -0.39], ["Ge", 0.4332, 0.9065, -0.39], ["Ge", 0.5668, 0.0935, -0.39], ["Ge", 0.9333, 0.5935, -0.39], ["Ge", 0.0689, 0.7772, 0.521], ["Ge", 0.4311, 0.2772, 0.521], ["Ge", 0.5689, 0.7228, 0.521], ["Ge", 0.9311, 0.2228, 0.521], ["Se", 0.0, 0.5, -1.992], ["Se", 0.5, 0.0, -1.992], ["Se", 0.0571, 0.7019, -1.408], ["Se", 0.4429, 0.2019, -1.408], ["Se", 0.5571, 0.7981, -1.408], ["Se", 0.9429, 0.2981, -1.408], ["Se", 0.0966, 0.9028, -0.136], ["Se", 0.4034, 0.4028, -0.136], ["Se", 0.5966, 0.5972, -0.136], ["Se", 0.9034, 0.0972, -0.136], ["Se", 0.0825, 0.5576, 1.642], ["Se", 0.4175, 0.0576, 1.642], ["Se", 0.5825, 0.9424, 1.642], ["Se", 0.9175, 0.4424, 1.642], ["Se", 0.1941, 0.2315, 1.992], ["Se", 0.3059, 0.7315, 1.992], ["Se", 0.6941, 0.2685, 1.992], ["Se", 0.8059, 0.7685, 1.992]], "relaxed_in": "r²SCAN+rVV10"}, "bulk_crystal": {"cell": {"a": 17.842, "b": 7.03, "c": 12.094}, "sites": [["Ge", "4a", 0.0418, 0.1752, 0], ["Ge", "4a", 0.145, 0.6793, 0.498], ["Ge", "4a", 0.1691, 0.8101, 0.9217], ["Ge", "4a", 0.2261, 0.308, 0.934], ["Se", "4a", 0.0082, 0.329, 0.8312], ["Se", "4a", 0.0436, 0.8386, 0.9793], ["Se", "4a", 0.0525, 0.7569, 0.6317], ["Se", "4a", 0.1093, 0.8286, 0.3295], ["Se", "4a", 0.149, 0.2954, 0.0922], ["Se", "4a", 0.1466, 0.341, 0.4809], ["Se", "4a", 0.1774, 0.5366, 0.8083], ["Se", "4a", 0.2157, 0.0538, 0.8058], ["Se", "4a", 0.2432, 0.7878, 0.0811]], "relaxed_in": "r²SCAN+rVV10", "starting_structure": "a measured one from the Crystallography Open Database"}}, "ground_state": {"method": "r²SCAN+rVV10", "program": "dft", "energy_above_hull_meV_per_atom": 6, "magnetic_order": "none"}, "notes_on_the_results": {"notes": ["Where the edges lie is less sure than the gap, since other valleys may come close.", "In HSE06, by the DFT code, at the same positions and without spin–orbit coupling or a dipole correction, the layer's gap is 2.74 eV, direct or nearly so. The crystal's gap in HSE06 is 2.28 eV."]}, "run_times": {"this_property": ["r²SCAN+rVV10 single point, 12 runs: from 22 s (26 atoms, 8 k-points, cell with vacuum) to 2.6 min (52 atoms, 24 k-points) on 16 vCPUs (AMD EPYC), summing to 16 min.", "r²SCAN+rVV10 relaxation in a fixed cell, 4 runs (26 atoms, 8 k-points, cell with vacuum): from 48 s to 64 s (both of those: 5 steps) on 16 vCPUs (AMD EPYC), summing to 3.8 min.", "r²SCAN+rVV10 single point with band energies, 2 runs (26 atoms, 8 k-points, cell with vacuum): 47 s (bands at 9 k-points) and 58 s (bands at 15 k-points) on 16 vCPUs (AMD EPYC).", "HSE06 single point with band energies (26 atoms, 3 k-points, bands at 1 k-point, cell with vacuum): 61 s on 32 vCPUs (AMD EPYC).", "HSE06 single point (52 atoms, 4 k-points): 49 s on 32 vCPUs (AMD EPYC).", "Together these used 6.8 vCPU-hours."]}}